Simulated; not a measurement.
{"formula": "Sr6RhGa", "space_group": "Amm2", "property": "Bader charges", "method": {"name": "r²SCAN, with Bader's analysis of the density", "program": "our DFT code", "known_error": "In our tests on over 100 crystals, our DFT code's and VASP's mean charges of an element differed by 0.01 e in the median, and by about 0.3 e at most, in perchlorates, where our DFT code's match a calculation with all the electrons."}, "notes": ["Sites are numbered by element in the order of the structure's list, and are given only where an element's atoms differ by 0.05 e or more.", "A Bader charge is not an oxidation state: in a salt it's usually smaller, and in an alloy it also counts how the atoms share the space.", "Our own script averages the atoms' charges, and gives any maximum of the density on a bond between two like atoms of a non-metal or metalloid to those atoms.", "Electrons between the atoms, as in an electride, count as an atom's unless the density has a maximum there."], "structure": {"cell": {"a": 4.206, "b": 12.091, "c": 13.487}, "sites": [["Sr", "2a", 0, 0, 0], ["Sr", "2b", 0.5, 0, 0.2695], ["Sr", "4d", 0, 0.2112, 0.7969], ["Sr", "4e", 0.5, 0.158, 0.5569], ["Rh", "2a", 0, 0, 0.6839], ["Ga", "2b", 0.5, 0, 0.7789]], "relaxed_in": "r²SCAN", "starting_structure": "a calculated one from the Alexandria database"}, "values": {"mean_charges_e": {"Sr": 0.5, "Rh": -1.92, "Ga": -1.07}, "charges_of_unlike_sites_e": {"Sr1": 0.56, "Sr2": -0.77, "Sr3": 0.57, "Sr4": 1.03}, "mean_basin_volumes_Å3": {"Sr": 44.0, "Rh": 40.1, "Ga": 39.1}}, "ground_state": {"method": "r²SCAN", "program": "our DFT code", "energy_above_hull_meV_per_atom": 74, "magnetic_order": "none"}, "run_times": {"this_property": ["Our DFT code, r²SCAN single point with Bader charges (8 atoms, 256 k-points): 50 s on 4 vCPUs (AMD EPYC)."]}}